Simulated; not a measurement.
{"formula": "Mg14CrGa", "space_group": "P-6m2", "property": "relaxed structure and formation energy", "method": {"name": "r²SCAN", "program": "dft", "known_error": "On magnetic metals in our tests, it missed measured formation enthalpies by 0.08 eV per atom and volumes by 2% on average. Its competing phases and elements may have used any of our builds. Put on one zero, their energies agreed within 0.13 meV per atom in nine of ten, but about one magnetic run in fifty ended in another state."}, "notes": ["A learned potential took the relaxation's first steps, and DFT finished it. No distortion of lower symmetry was looked for, except any that an order of spins or orbitals brings, so the crystal may be unstable against one.", "The hull is built from a list of measured and predicted phases of these elements, in the same method. Most of those were relaxed by a learned potential and then loosely by DFT, which in a few left the potential's cell as it was.", "In our tests the cohesive energies of 22 transition metals missed by 0.4 eV per atom on average, and a compound carries its elements' errors in proportion.", "The states at the Fermi level are averaged over about 0.1 eV.", "A label such as Mg1 counts that element's sites, in the structure's order.", "The relaxed crystal is itself among the listed phases, one from the Materials Project.", "r²SCAN puts the magnetic metals Cr, Fe and Co too low in energy beside many of their compounds, so one that has been made can seem unstable, most of all where that element is among its competing phases. In our tests, the formation energies of CoSb, Co₂P, Zr₂Co, HfCo₂, FeGe, FeSi and Cr₃Si lay about 0.1 to 0.2 eV per atom above measured ones, but those of Pt's alloys with Cr or Fe (CrPt₃, FePt, FePt₃ and Fe₃Pt) lay about as far below.", "r²SCAN can give a metal moments that are too large, or that the real one lacks, and can choose the wrong order."], "caution": "Some of these results are doubtful; see the notes after them.", "structure": {"cell": {"a": 6.268, "c": 10.08}, "sites": [["Mg", "2g", 0, 0, 0.2493], ["Mg", "3j", 0.8328, 0.1672, 0], ["Mg", "3k", 0.8342, 0.1658, 0.5], ["Mg", "6n", 0.4964, 0.5036, 0.2508], ["Cr", "1c", "1/3", "2/3", 0], ["Ga", "1d", "1/3", "2/3", 0.5]], "relaxed_in": "r²SCAN", "before_relaxation": {"source": "a calculated one from the Alexandria database", "space_group": "P-6m2", "cell": {"a": 6.285, "c": 10.139}, "sites": [["Mg", "2g", 0, 0, 0.2495], ["Mg", "3j", 0.8328, 0.1672, 0], ["Mg", "3k", 0.8342, 0.1658, 0.5], ["Mg", "6n", 0.4963, 0.5037, 0.2484], ["Cr", "1c", "1/3", "2/3", 0], ["Ga", "1d", "1/3", "2/3", 0.5]]}}, "values": {"formation_energy_eV_per_atom": 0.019, "energy_above_hull_meV_per_atom": 50, "cohesive_energy_eV_per_atom": 1.87, "band_gap_eV": 0.0, "states_at_fermi_level_per_eV_per_atom": 0.37, "unenhanced_sommerfeld_coefficient_mJ_per_K2_per_mol_of_atoms": 0.88, "density_g_per_cm3": 2.24, "volume_Å3_per_atom": 21.44, "magnetic_order": "antiferromagnetic", "kind_of_order_is_decided_in_this_method": true, "net_moment_μB_per_formula_unit": 0.0, "dimensions_of_bonding": 3, "is_polar": false, "nearest_neighbours_Å": {"Mg–Ga": 3.07, "Mg–Mg": 3.07, "Mg–Cr": 3.09}, "neighbours": {"Mg1": "12 Mg (6 at 3.10 and 6 at 3.13 Å) [anticuboctahedron]", "Mg2": "10 Mg (2 at 3.10, 6 at 3.12 and 2 at 3.14 Å) and 2 Cr at 3.13 Å [anticuboctahedron]", "Mg3": "10 Mg at 3.10 to 3.15 Å and 2 Ga at 3.13 Å [anticuboctahedron]", "Mg4": "10 Mg at 3.07 to 3.20 Å, 1 Ga at 3.07 Å and 1 Cr at 3.09 Å [anticuboctahedron]", "Cr": "12 Mg (6 at 3.09 and 6 at 3.13 Å) [anticuboctahedron]", "Ga": "12 Mg (6 at 3.07 and 6 at 3.13 Å) [anticuboctahedron]"}, "lowest_mixture_of_other_formulas": [{"formula": "Mg", "share_of_atoms": 0.719}, {"formula": "Mg5Ga2", "space_group": "Ibam", "share_of_atoms": 0.219, "formation_energy_eV_per_atom": -0.142, "structure_is_from": "the Materials Project"}, {"formula": "Cr", "share_of_atoms": 0.062}], "energy_above_that_mixture_meV_per_atom": 50}, "notes_on_the_results": {"notes": ["The formation energy is relative to hcp Mg, antiferromagnetic bcc Cr and α-Ga.", "Another structure of this formula, one from the Materials Project in space group Amm2, lies 4 meV per atom above the crystal, which counts as a tie, and has nearly the same volume.", "A non-collinear magnetic order, of which none was calculated, is likely to be lower.", "In its magnetic order, a distortion strains the crystal by up to 0.2%, which is averaged out in the structure that is given."]}, "run_times": {"relaxation_and_ground_state": ["The learned potential PET-OMat, first guess at the structure, which DFT may not use (16 atoms): 11 s on 4 vCPUs (AMD EPYC).", "r²SCAN single point (16 atoms, 48 k-points, spin-polarised): 35 s on 4 vCPUs (Intel Xeon).", "r²SCAN single point, 10 runs (spin-polarised): from 24 s (32 atoms, 98 k-points, light settings) to 4.4 min (32 atoms, 320 k-points) on 16 vCPUs, summing to 12 min.", "r²SCAN relaxation, 5 runs (spin-polarised): from 14 s (16 atoms, 144 k-points, 5 steps) to 3.2 min (32 atoms, 320 k-points, 4 steps) on 16 vCPUs, summing to 7.0 min.", "r²SCAN single point with band energies (32 atoms, 320 k-points, bands at 87 k-points, spin-polarised): 90 s on 16 vCPUs (AMD EPYC).", "Together these used 5.5 vCPU-hours."]}}